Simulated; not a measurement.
{"formula": "CeCo2Si2", "space_group": "I4/mmm", "property": "surface energy and work function", "of": {"face": "(1 0 1)", "termination": "Si, with Co at 0.42 Å beneath it as cut"}, "method": {"name": "r²SCAN on a slab", "program": "dft", "known_error": "In our r²SCAN tests on four faces of Fe and Ni, work functions were 0.25 to 1.0 eV too low, and Fe's mean surface energy matched measurement; other magnets' are untested."}, "notes": ["The slab was started in the crystal's magnetic order, and no other was tried at the face.", "Its f electrons can settle in other orbitals than the crystal's, which isn't checked directly. In our tests that moved a metal's surface energy by about 0.1 J/m², and made an oxide's far too high.", "The surface stress is rough: in our test on one face of a metal, it went from 0.8 to 1.9 N/m with the mesh and the thickness.", "The moments are sizes, for each element's outermost atoms, however deep those lie. Each is within a sphere whose radius is about 0.4 of its atom's shortest bond, so a change in that bond at the face changes the value by that alone.", "The cut breaks 19.4 Ce–Si (3.11 Å), 9.7 Ce–Co (3.11 Å), 9.7 Co–Si (2.28 Å) and 4.8 Si–Si (2.57 Å) bonds per nm², for the two new faces together.", "The slab is bare and stoichiometric. A learned potential (PET-OMat) chose its cut and starting positions, from which r²SCAN relaxed it. A reconstruction may have been missed, and no other thickness was tried.", "The remaining notes are on the crystal's structure and ground state.", "r²SCAN leaves the 4f electron of trivalent Ce at the Fermi level, which can make an insulator a metal. A partly filled 4f shell has several states in r²SCAN, and a calculation can end in one that is up to 0.1 eV per atom above the lowest.", "r²SCAN can give a metal moments that are too large, or that the real one lacks, and can choose the wrong order."], "caution": "Some of these results are doubtful; see the notes after them.", "values": {"surface_energy_J_per_m2": 1.98, "work_function_eV": 4.76, "tensile_surface_stress_averaged_over_directions_N_per_m": 1.3, "outer_atoms_move_out_from_slab_middle_A": {"Si": -0.02}, "moment_within_spheres_of_topmost_atoms_μB": {"Co": 0.2, "Ce": 0.82}, "their_moment_within_spheres_in_the_crystal_μB": {"Co": 0.73, "Ce": 0.69}}, "structure": {"cell": {"a": 4.011, "c": 9.487}, "sites": [["Ce", "2a", 0, 0, 0], ["Co", "4d", 0, 0.5, 0.25], ["Si", "4e", 0, 0, 0.3648]], "relaxed_in": "r²SCAN", "starting_structure": "a measured one from the Crystallography Open Database", "slab": {"atoms": 15, "thickness_A": 11.1, "surface_cell": {"a": 4.01, "b": 5.53, "gamma": 111.3}}}, "ground_state": {"method": "r²SCAN", "program": "dft", "energy_above_hull_meV_per_atom": 0, "magnetic_order": "ferrimagnetic"}, "notes_on_the_results": {"notes": ["Those differ slightly, which adds to the error of any difference between the runs, and can by itself fail a check.", "Another cut of this face, which the learned potential puts about as low or lower, wasn't calculated to the end or failed a check.", "The remaining notes are on the crystal's structure and ground state.", "Learned potentials relaxed some other structures of this formula and put them higher, and DFT didn't calculate them, so one may still be lower."]}, "run_times": {"this_property": ["The learned potential PET-OMat, first guess at the structure, which DFT may not use (5 atoms): 7 s on 4 vCPUs (AMD EPYC).", "The learned potential PET-OMat, screening and relaxations of candidate slabs, 3 runs (at most 96 atoms): from 28 s (1 face) to 2.4 min (12 faces) on 16 vCPUs (AMD EPYC), summing to 3.8 min.", "r²SCAN relaxation in a fixed cell, 3 runs (spin-polarised, cell with vacuum): from 22 s (15 atoms, 81 k-points, 4 steps) to 3.4 min (25 atoms, 45 k-points, 10 steps) on 16 vCPUs (AMD EPYC), summing to 5.0 min.", "r²SCAN single point, 7 runs (spin-polarised): from 31 s (15 atoms, 196 k-points, cell with vacuum) to 2.2 min (25 atoms, 98 k-points, cell with vacuum) on 16 vCPUs (AMD EPYC), summing to 7.7 min.", "r²SCAN single point, 2 runs (5 atoms, spin-polarised): 24 s (14×14×14 k-mesh) and 2.5 min (2,646 k-points) on 4 vCPUs (AMD EPYC).", "r²SCAN relaxation in a fixed cell, 2 runs (30 atoms, spin-polarised, cell with vacuum): 14 min (45 k-points, 6 steps) and 22 min (36 k-points, 7 steps) on 16 vCPUs (AMD EPYC).", "r²SCAN single point, with its SCF unconverged (30 atoms, 84 k-points, spin-polarised, cell with vacuum): 18 min on 16 vCPUs (AMD EPYC).", "r²SCAN single point (30 atoms, 84 k-points, spin-polarised, cell with vacuum): 50 min on 32 vCPUs (AMD EPYC).", "Together these used 46 vCPU-hours.", "These runs were for 5 cuts of its faces together."]}}